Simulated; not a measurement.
{"formula": "KSc2F7", "space_group": "Cmmm", "property": "spin–orbit splittings at the band edges", "method": {"name": "r²SCAN with spin–orbit coupling", "program": "dft", "known_error": "In our tests on 11 semiconductors with no atom heavier than tellurium, r²SCAN's split-off energies were typically 5% under the measured ones (in Carrier and Wei, arXiv:cond-mat/0403409), while its gaps are usually too narrow, and its spin splittings have had only one test against measurement (Sakano et al., arXiv:1205.3005)."}, "notes": ["The bands, and so the gap, were made self-consistent with spin–orbit coupling, with no atom moved.", "The crystal has an inversion, which with time reversal keeps every level twofold, so no band's spins are split.", "Coordinates of k are in the reciprocal axes of the conventional cell.", "The remaining notes are on the crystal's structure and ground state.", "The gap of a halide in r²SCAN is typically 25 to 35% too narrow, by our tests."], "structure": {"cell": {"a": 6.525, "b": 10.59, "c": 4.043}, "sites": [["K", "2a", 0, 0, 0], ["Sc", "4j", 0, 0.3068, 0.5], ["F", "2c", 0.5, 0, 0.5], ["F", "4i", 0, 0.2968, 0], ["F", "8q", 0.1893, 0.1444, 0.5]], "relaxed_in": "r²SCAN", "starting_structure": "a calculated one from the Materials Project"}, "values": {"r²SCAN_gap_without_the_coupling_eV": 6.55, "r²SCAN_gap_with_the_coupling_eV": 6.55, "valence_top_at": "Γ", "conduction_bottom_at": "zone-boundary point k = (0, 1, 0)", "valence_spin_splitting_meV": 0, "valence_spin_splitting_coefficient_α_eV_Å": 0, "conduction_spin_splitting_meV": 0, "conduction_spin_splitting_coefficient_α_eV_Å": 0}, "ground_state": {"method": "r²SCAN", "program": "dft", "energy_above_hull_meV_per_atom": 0, "magnetic_order": "none"}, "notes_on_the_results": {"notes": ["Without the coupling, the valence edge at Γ has three levels within 278 meV. With it, the second pair of levels there lies 102 meV lower than the first, and the third 283 meV lower. The closest fit to one threefold level has a split-off energy of 50 meV. That doesn't count as a value, since unrelated levels can fit an energy so far under their spread by chance.", "Without the coupling, the conduction edge isn't a threefold level that lies clear of the other bands, so it gets no split-off energy."]}, "run_times": {"this_property": ["r²SCAN+SOC single point with band energies (10 atoms, 72 k-points, with a search for the band edges over many further k-points): 7 s on 16 vCPUs (AMD EPYC)."]}}